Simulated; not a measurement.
{"formula": "BaY2ZnO5", "space_group": "Pnma", "property": "surface energy and band edges", "of": {"face": "(1 0 0)", "termination": "2 O, with Y at 0.11 Å beneath it as cut"}, "method": {"name": "r²SCAN on a slab, with HSE06 for the band edges that are marked so", "program": "dft", "known_error": "In our tests on ten faces, ionisation energies were on average 0.4 eV off in HSE06 and 0.8 in r²SCAN, and up to 1.1 and 1.7 too low (MgO), and seven faces' affinities 0.3 and 0.4 eV off on average, and up to 0.9 and 1.2; the surface energy is untested."}, "notes": ["The band edges are the crystal's own, and leave out the face's states in the gap.", "The cut breaks 14.9 Ba–O (2.70 to 3.08 Å) and 9.9 Y–O (2.30 Å) bonds per nm², for the two new faces together.", "The slab is bare and stoichiometric. A learned potential (PET-OMat) chose its cut and starting positions, from which r²SCAN relaxed it, with its middle held. A reconstruction may have been missed.", "The remaining notes are on the crystal's structure and ground state.", "The gap in r²SCAN is typically 20 to 30% too narrow, by our tests."], "caution": "Some of these results are doubtful; see the notes after them.", "values": {"surface_energy_J_per_m2": 1.2, "ionisation_energy_eV": 4.35, "electron_affinity_eV": 0.68, "ionisation_energy_hse06_eV": 5.08, "electron_affinity_hse06_eV": 0.37, "gap_at_face_eV": 3.02, "empty_surface_states_below_conduction_bottom_eV": 0.65, "tensile_surface_stress_averaged_over_directions_N_per_m": -0.1, "outer_atoms_move_out_from_slab_middle_A": {"O": -0.06}}, "structure": {"cell": {"a": 12.328, "b": 5.71, "c": 7.073}, "sites": [["Ba", "4c", 0.1004, 0.25, 0.0769], ["Y", "4c", 0.2079, 0.25, 0.6198], ["Y", "4c", 0.4255, 0.25, 0.8994], ["Zn", "4c", 0.3497, 0.25, 0.3087], ["O", "4c", 0.3993, 0.25, 0.5738], ["O", "8d", 0.0657, 0.5029, 0.6659], ["O", "8d", 0.2249, 0.4984, 0.358]], "relaxed_in": "r²SCAN", "starting_structure": "a measured one from the Crystallography Open Database", "slab": {"atoms": 72, "thickness_A": 24.7, "surface_cell": {"a": 5.71, "b": 7.07, "gamma": 90.0}}}, "ground_state": {"method": "r²SCAN", "program": "dft", "energy_above_hull_meV_per_atom": 1, "magnetic_order": "none"}, "notes_on_the_results": {"notes": ["The lowest of the face's empty states lies only 1.33 eV under the vacuum level, and so may reach well outside the face."]}, "run_times": {"this_property": ["The learned potential PET-OMat, first guess at the structure, which DFT may not use (36 atoms): 10 s on 4 vCPUs (Intel Xeon).", "The learned potential PET-OMat, screening and relaxations of candidate slabs, 4 runs: from 1.7 min (at most 128 atoms, 1 face) to 12 min (at most 128 atoms, 12 faces) on 16 vCPUs (AMD EPYC), summing to 23 min.", "r²SCAN relaxation in a fixed cell, 6 runs (cell with vacuum): from 16 s (72 atoms, 9 k-points, 5 steps) to 2.7 min (180 atoms, 4 k-points, 6 steps) on 16 vCPUs, summing to 5.9 min.", "r²SCAN single point, 7 runs (cell with vacuum): from 9 s (72 atoms, 3 k-points) to 3.5 min (180 atoms, 6 k-points) on 16 vCPUs, summing to 7.2 min.", "r²SCAN single point, 5 runs (36 atoms): from 13 s (6 k-points, cell with vacuum) to 61 s (36 k-points) on 4 vCPUs, summing to 2.6 min.", "r²SCAN single point with band energies, 3 runs (cell with vacuum): from 1.7 min (108 atoms, 8 k-points, bands at 22 k-points) to 4.4 min (180 atoms, 6 k-points, bands at 12 k-points) on 16 vCPUs, summing to 8.0 min.", "r²SCAN single point with band energies (36 atoms, 18 k-points, bands at 1 k-point): 24 s on 4 vCPUs (Intel Xeon).", "HSE06 single point with band energies (36 atoms, 18 k-points, bands at 3 k-points): 49 s on 16 vCPUs (AMD EPYC).", "HSE06 single point, 3 runs (cell with vacuum): from 19 s (36 atoms, 6 k-points) to 3.5 min (108 atoms, 2 k-points) on 16 vCPUs, summing to 5.9 min.", "Together these used 14 vCPU-hours.", "These runs were for 3 cuts of its faces together."]}}